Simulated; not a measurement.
{"formula": "ScFeIr", "space_group": "Imma", "property": "electric field gradients and quadrupole couplings", "method": {"name": "r²SCAN", "program": "dft", "known_error": "These runs use the DFT code's usual PAW data, as the ground state did."}, "notes": ["The gradients are for atoms at rest. Vzz is the tensor's principal value of largest size. A coupling is the size of eQVzz/h, for the isotope's tabulated quadrupole moment Q (Stone, IAEA, INDC(NDS)-0833, 2021).", "Spin–orbit coupling is left out, which can move the gradients at and beside Ir. In our tests it moved some heavy elements' by next to nothing, and Bi's in Bi₂Se₃ by over half.", "The gradients are those of the magnetic state, whose order, uneven filling of the orbitals or slight distortion can give a site a gradient or an asymmetry that the structure's symmetry forbids. Where it makes a site's atoms differ, the largest is given. An NQR line leaves out the hyperfine field of that order, which would split it.", "The remaining notes are on the crystal's structure and ground state.", "r²SCAN puts the magnetic metals Cr, Fe and Co too low in energy beside many of their compounds, so one that has been made can seem unstable, most of all where that element is among its competing phases.", "r²SCAN can give a metal moments that are too large, or that the real one lacks, and can choose the wrong order."], "caution": "Some of these results are doubtful; see the notes after them.", "values": {"sites": {"Sc": {"Vzz_1e21_V_per_m2": -0.21, "asymmetry": 0.96, "isotope": "45Sc", "quadrupole_coupling_size_MHz": 1.12, "highest_NQR_line_MHz": 0.216}, "Fe": {"Vzz_1e21_V_per_m2": -5.66, "asymmetry": 0.16}, "Ir": {"Vzz_1e21_V_per_m2": -26.8, "asymmetry": 0.34, "Vzz_axis": "at 48° to its shortest bond (to Fe)", "isotope": "191Ir", "quadrupole_coupling_size_MHz": 529, "highest_NQR_line_MHz": 269}}}, "structure": {"cell": {"a": 4.904, "b": 5.428, "c": 7.056}, "sites": [["Sc", "4e", 0, 0.25, 0.6241], ["Fe", "4c", 0.25, 0.25, 0.25], ["Ir", "4a", 0, 0, 0]], "relaxed_in": "r²SCAN", "starting_structure": "a calculated one from the Alexandria database"}, "ground_state": {"method": "r²SCAN", "program": "dft", "energy_above_hull_meV_per_atom": 76, "magnetic_order": "ferromagnetic"}, "notes_on_the_results": {"notes": ["By Löwdin's projections in the DFT code, Ir's d orbitals hold 8.10 electrons, and dxy + dx²−y² − (dxz + dyz)/2 − dz² is +0.11, with z along the axis of Vzz. These counts move charge from anions to cations, so they compare only between sites with like neighbours, and to about 0.03 electron. A positive imbalance makes Vzz more positive, but uneven p orbitals, which aren't counted, often outweigh it.", "The gradient at Ir is less sure than the known error says.", "At Sc and Fe, a coarser mesh of k-points may change the gradient by up to a quarter, or by 0.04 × 10²¹ V/m² where it is small.", "Where the asymmetry is near 1, Vzz's sign and axis say little."]}, "run_times": {"this_property": ["r²SCAN single point with electric field gradients (6 atoms, 4,320 k-points, spin-polarised): 48 s on 16 vCPUs (Intel Xeon).", "r²SCAN single point with electric field gradients on a coarser k-mesh as a check (6 atoms, 2,025 k-points, spin-polarised): 5.3 min on 4 vCPUs (Intel Xeon).", "r²SCAN single point (6 atoms, 1,024 k-points, spin-polarised): 26 s on 16 vCPUs (AMD EPYC).", "Together these used 41 vCPU-minutes."]}}